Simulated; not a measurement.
{"formula": "LaAg", "space_group": "Pm-3m", "property": "relaxed structure and ground state", "method": {"name": "RPBE", "program": "dft", "in_general": "The crystal is relaxed with density functional theory in a plane-wave PAW code, using RPBE, a GGA functional, with spin. DFT starts from a learned potential's guess (PET-MAD or PET-OMat) where that lies near the starting structure, and from the starting structure too where the guess goes far. A few collinear magnetic orders are tried wherever a moment survives, and the relaxation keeps the starting symmetry unless such an order lowers it. All this is at 0 K, for perfectly ordered crystals, without zero-point energy, spin–orbit coupling, a Hubbard U or long-range dispersion forces."}, "structure": {"cell": {"a": 3.883}, "sites": [["La", "1a", 0, 0, 0], ["Ag", "1b", 0.5, 0.5, 0.5]], "relaxed_in": "RPBE", "starting_structure": "a calculated one from the Materials Project", "before_relaxation": {"space_group": "Pm-3m", "cell": {"a": 3.811}, "sites": [["La", "1a", 0, 0, 0], ["Ag", "1b", 0.5, 0.5, 0.5]]}}, "values": {"volume_Å3_per_atom": 29.27, "density_g_per_cm3": 7.0, "formation_energy_eV_per_atom": -0.275, "band_gap_eV": 0.0, "magnetic_order": "none"}, "notes_on_the_results": {"notes": ["Relaxed LaAg: space group Pm-3m, 2 atoms in the primitive cell, 29.27 Å³ per atom, 7.00 g/cm³", "Neighbours: La has 8 Ag at 3.36 Å and 6 La at 3.88 Å. Ag has 8 La at 3.36 Å [cube]. The shortest Ag–Ag distance is 3.88 Å.", "Formation energy: −0.275 eV per atom, from double hcp La (space group P6_3/mmc) and fcc Ag (space group Fm-3m).", "Magnetism: no moments. No lower state came from starting with parallel or opposed spins.", "Band gap (RPBE): none, so it is a metal. The density of states at the Fermi level, averaged over about 0.1 eV, is 1.00 per eV per atom."]}, "run_times": {"this_calculation": ["The learned potential PET-MAD, first guess at the structure, which DFT may not use (2 atoms): 10 s on 4 vCPUs (AMD EPYC).", "RPBE single point, 9 runs: from 1 s (2 atoms, 11×11×11 k-mesh, light settings) to 17 s (4 atoms, 512 k-points, spin-polarised, light settings) on 4 vCPUs, summing to 54 s.", "RPBE relaxation, 2 runs (2 atoms): 5 s (13×13×13 k-mesh, 5 steps) and 9 s (3,456 k-points, 2 steps) on 4 vCPUs.", "RPBE single point with band energies (2 atoms, 686 k-points, bands at 140 k-points): 2 s on 4 vCPUs (AMD EPYC).", "Together these used 5.3 vCPU-minutes."]}}